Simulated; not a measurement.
{"formula": "LaIr2Al3", "space_group": "C2/m", "property": "Mössbauer parameters", "of": {"nucleus": "193Ir"}, "method": {"name": "r²SCAN", "program": "dft", "known_error": "These runs use's own PAW data, which differ from the ground state's."}, "notes": ["Spin–orbit coupling is left out, which can move the gradients at and beside Ir. In our tests it moved some heavy elements' by next to nothing, and Bi's in Bi₂Se₃ by over half."], "caution": "Some of these results are doubtful; see the notes after them.", "values": {"sites": {"Ir1": {"isomer_shift_mm_per_s": 1.4, "quadrupole_splitting_mm_per_s": 3.75, "Vzz_1e21_V_per_m2": 24.3, "asymmetry": 0.12, "Vzz_axis": "at 76° to its shortest bond (to Al)"}, "Ir2": {"isomer_shift_mm_per_s": 1.35, "quadrupole_splitting_mm_per_s": -1.99, "Vzz_1e21_V_per_m2": -12.5, "asymmetry": 0.48, "Vzz_axis": "towards a neighbouring Al"}, "Ir3": {"isomer_shift_mm_per_s": 1.09, "quadrupole_splitting_mm_per_s": -3.34, "Vzz_1e21_V_per_m2": -21.5, "asymmetry": 0.18, "Vzz_axis": "towards a neighbouring Al"}}, "mean_isomer_shift_mm_per_s": 1.28}, "structure": {"cell": {"a": 16.507, "b": 4.149, "c": 10.091, "beta": 105.91}, "sites": [["La", "2a", 0, 0, 0], ["La", "4i", 0.1615, 0, 0.713], ["Ir", "4i", 0.1902, 0, 0.1292], ["Ir", "4i", 0.3633, 0, 0.5446], ["Ir", "4i", 0.474, 0, 0.2284], ["Al", "2d", 0, 0.5, 0.5], ["Al", "4i", 0.0491, 0, 0.3441], ["Al", "4i", 0.2166, 0, 0.398], ["Al", "4i", 0.3226, 0, 0.0302], ["Al", "4i", 0.3707, 0, 0.7885]], "relaxed_in": "r²SCAN", "starting_structure": "a calculated one from the Alexandria database"}, "ground_state": {"method": "r²SCAN", "program": "dft", "energy_above_hull_meV_per_atom": 46, "magnetic_order": "none"}, "notes_on_the_results": {"notes": ["The parameters are for atoms at rest. Velocities are for the γ ray of 73 keV. The splitting has the sign of eQVzz, for the ground level's tabulated quadrupole moment Q of +751 mb (Stone, IAEA, INDC(NDS)-0833, 2021). A site's number counts its element's sites in the structure's order.", "At Ir2, a coarser mesh of k-points changes the quadrupole splitting by 0.10 mm/s.", "By Löwdin's projections in the DFT code, Ir1's d orbitals hold 8.24 electrons, and dxy + dx²−y² − (dxz + dyz)/2 − dz² is −0.07, with z along the axis of Vzz; Ir2's d orbitals hold 8.24 electrons, and dxy + dx²−y² − (dxz + dyz)/2 − dz² is +0.04, with z along the axis of Vzz; Ir3's d orbitals hold 8.18 electrons, and dxy + dx²−y² − (dxz + dyz)/2 − dz² is +0.04, with z along the axis of Vzz. These counts move charge from anions to cations, so they compare only between sites with like neighbours, and to about 0.03 electron. A positive imbalance makes Vzz more positive, but uneven p orbitals, which aren't counted, often outweigh it.", "The isomer shift is against Ir metal, from the density at the nucleus by a straight line that is fitted to the measured shifts of 7 sites. So few sites make the known error itself unsure, and five of them are complex ions, which we calculated in salts of our own choice.", "The remaining notes are on the crystal's structure and ground state.", "Another structure of this formula, one from Alexandria in space group Cmcm, lies 35 meV per atom below the crystal."]}, "run_times": {"this_property": ["r²SCAN single point with electric field gradients (18 atoms, 648 k-points): 53 s on 16 vCPUs (Intel Xeon).", "r²SCAN single point with electric field gradients on a coarser k-mesh as a check (18 atoms, 288 k-points): 2.1 min on 4 vCPUs (Intel Xeon).", "r²SCAN single point (18 atoms, 288 k-points): 19 s on 16 vCPUs (AMD EPYC).", "Together these used 27 vCPU-minutes."]}}